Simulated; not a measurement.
{"series": "A surface atom hands back one end group and leaves with two (the surface: Si(100)-(2×1), with one X on each dimer atom; the site: 1; the atom's end groups: X₃; the atom's bonds to the solid: 1; the earlier steps: 2 × X₂; the atom's replaced neighbours: 1 Ge; the group that moves: X)", "what_changes": "the halogen X", "about": "These values are gathered from the members' own records, and the series may have further members that aren't given here. A pair of members is compared in the methods that have both. The methods disagree on it if two put it in opposite orders, each by more than any stated margin, and it's otherwise too close to tell if one is within that margin. Signs are counted likewise. A percentage is null where the mean size is within the margin. Agreement between methods doesn't show that they're right.", "quantities": [{"quantity": "the barrier from the lowest earlier minimum on the surface to the saddle, in eV", "methods_and_checks": ["Plane-wave PAW DFT on slabs in the DFT code, with no zero-point terms. A learned potential proposed the structures, r²SCAN+rVV10 converged them, and any other method is a single point on those. Against seven measured activation energies of eliminations from silanes, halodisilanes and germanes in the gas, r²SCAN+rVV10 with zero-point terms was off by 0.18 eV on average (8%), and missed our mark on the changes between like reactions (0.28 eV off, or about 100% of their mean size). On those molecules ωB97M-V (7%) and CCSD(T) (5%) met our marks. Taking SiF₂, SiCl₂, GeCl₂ or GeBr₂ out of a whole dimer on a perfect (100) terrace needed about twice the energy that their measured desorption temperatures imply (2.1 eV or 93% more, for an assumed prefactor of 10¹⁴ per second), which missed our mark, so a real face probably loses them by another route. RPBE has no dispersion term, so can put a state that dispersion binds, as it does a large adsorbed molecule, far too high. The methods' agreement is therefore also counted without it."], "members": [{"member": "F", "note": "Earlier steps left its group in a pit, and the value includes the relief of any strain there.", "r²SCAN+rVV10": 2.32, "HSE06-D3(BJ)": 2.29, "rev-vdW-DF2": 2.04, "RPBE": 1.99, "ωB97M-V": 2.25}, {"member": "Cl", "note": "Its own record lists a doubt. Earlier steps left its group in a pit, and the value includes the relief of any strain there. Its layer is crowded, and the value includes that strain or its relief.", "r²SCAN+rVV10": 0.92, "HSE06-D3(BJ)": 0.91, "rev-vdW-DF2": 0.74, "RPBE": 0.66, "ωB97M-V": 0.96}], "agreement": {"margin": 0.03, "all methods but RPBE": {"on_each_member's_sign": {"agree": 2, "disagree": 0}, "on_each_pair's_order": {"agree": 1, "disagree": 0}}, "all methods": {"on_each_member's_sign": {"agree": 2, "disagree": 0}, "on_each_pair's_order": {"agree": 1, "disagree": 0}}, "HSE06-D3(BJ) against r²SCAN+rVV10": {"on_each_member's_sign": {"agree": 2, "disagree": 0}, "on_each_pair's_order": {"agree": 1, "disagree": 0}, "mean_difference": -0.02, "mean_absolute_difference_as_percent_of_the_mean_size": 1.2, "mean_absolute_difference_in_changes_between_members_as_percent_of_their_mean_size": 1.4}, "rev-vdW-DF2 against r²SCAN+rVV10": {"on_each_member's_sign": {"agree": 2, "disagree": 0}, "on_each_pair's_order": {"agree": 1, "disagree": 0}, "mean_difference": -0.23, "mean_absolute_difference_as_percent_of_the_mean_size": 14.2, "mean_absolute_difference_in_changes_between_members_as_percent_of_their_mean_size": 7.1}, "ωB97M-V against r²SCAN+rVV10": {"on_each_member's_sign": {"agree": 2, "disagree": 0}, "on_each_pair's_order": {"agree": 1, "disagree": 0}, "mean_difference": -0.015, "mean_absolute_difference_as_percent_of_the_mean_size": 3.4, "mean_absolute_difference_in_changes_between_members_as_percent_of_their_mean_size": 7.9}, "RPBE against r²SCAN+rVV10": {"on_each_member's_sign": {"agree": 2, "disagree": 0}, "on_each_pair's_order": {"agree": 1, "disagree": 0}, "mean_difference": -0.295, "mean_absolute_difference_as_percent_of_the_mean_size": 18.2, "mean_absolute_difference_in_changes_between_members_as_percent_of_their_mean_size": 5.0}}}, {"quantity": "the largest rise on the whole way from the reactants to the products, any desorption included, in eV", "methods_and_checks": ["Plane-wave PAW DFT on slabs in the DFT code, with no zero-point terms. A learned potential proposed the structures, r²SCAN+rVV10 converged them, and any other method is a single point on those. Against seven measured activation energies of eliminations from silanes, halodisilanes and germanes in the gas, r²SCAN+rVV10 with zero-point terms was off by 0.18 eV on average (8%), and missed our mark on the changes between like reactions (0.28 eV off, or about 100% of their mean size). On those molecules ωB97M-V (7%) and CCSD(T) (5%) met our marks. Taking SiF₂, SiCl₂, GeCl₂ or GeBr₂ out of a whole dimer on a perfect (100) terrace needed about twice the energy that their measured desorption temperatures imply (2.1 eV or 93% more, for an assumed prefactor of 10¹⁴ per second), which missed our mark, so a real face probably loses them by another route. RPBE has no dispersion term, so can put a state that dispersion binds, as it does a large adsorbed molecule, far too high. The methods' agreement is therefore also counted without it."], "members": [{"member": "F", "note": "Earlier steps left its group in a pit, and the value includes the relief of any strain there.", "r²SCAN+rVV10": 2.7, "HSE06-D3(BJ)": 2.59, "rev-vdW-DF2": 2.15, "RPBE": 2.01, "ωB97M-V": 2.34}, {"member": "Cl", "note": "Its own record lists a doubt. Earlier steps left its group in a pit, and the value includes the relief of any strain there. Its layer is crowded, and the value includes that strain or its relief.", "r²SCAN+rVV10": 0.93, "HSE06-D3(BJ)": 1.08, "rev-vdW-DF2": 0.74, "RPBE": 0.66, "ωB97M-V": 0.96}], "agreement": {"margin": 0.03, "all methods but RPBE": {"on_each_member's_sign": {"agree": 2, "disagree": 0}, "on_each_pair's_order": {"agree": 1, "disagree": 0}}, "all methods": {"on_each_member's_sign": {"agree": 2, "disagree": 0}, "on_each_pair's_order": {"agree": 1, "disagree": 0}}, "HSE06-D3(BJ) against r²SCAN+rVV10": {"on_each_member's_sign": {"agree": 2, "disagree": 0}, "on_each_pair's_order": {"agree": 1, "disagree": 0}, "mean_difference": 0.02, "mean_absolute_difference_as_percent_of_the_mean_size": 7.2, "mean_absolute_difference_in_changes_between_members_as_percent_of_their_mean_size": 14.7}, "rev-vdW-DF2 against r²SCAN+rVV10": {"on_each_member's_sign": {"agree": 2, "disagree": 0}, "on_each_pair's_order": {"agree": 1, "disagree": 0}, "mean_difference": -0.37, "mean_absolute_difference_as_percent_of_the_mean_size": 20.4, "mean_absolute_difference_in_changes_between_members_as_percent_of_their_mean_size": 20.3}, "ωB97M-V against r²SCAN+rVV10": {"on_each_member's_sign": {"agree": 2, "disagree": 0}, "on_each_pair's_order": {"agree": 1, "disagree": 0}, "mean_difference": -0.165, "mean_absolute_difference_as_percent_of_the_mean_size": 10.7, "mean_absolute_difference_in_changes_between_members_as_percent_of_their_mean_size": 22.0}, "RPBE against r²SCAN+rVV10": {"on_each_member's_sign": {"agree": 2, "disagree": 0}, "on_each_pair's_order": {"agree": 1, "disagree": 0}, "mean_difference": -0.48, "mean_absolute_difference_as_percent_of_the_mean_size": 26.4, "mean_absolute_difference_in_changes_between_members_as_percent_of_their_mean_size": 23.7}}}, {"quantity": "the reaction energy, in eV", "methods_and_checks": ["Plane-wave PAW DFT on slabs in the DFT code, with no zero-point terms. A learned potential proposed the structures, r²SCAN+rVV10 converged them, and any other method is a single point on those. Against seven measured activation energies of eliminations from silanes, halodisilanes and germanes in the gas, r²SCAN+rVV10 with zero-point terms was off by 0.18 eV on average (8%), and missed our mark on the changes between like reactions (0.28 eV off, or about 100% of their mean size). On those molecules ωB97M-V (7%) and CCSD(T) (5%) met our marks. Taking SiF₂, SiCl₂, GeCl₂ or GeBr₂ out of a whole dimer on a perfect (100) terrace needed about twice the energy that their measured desorption temperatures imply (2.1 eV or 93% more, for an assumed prefactor of 10¹⁴ per second), which missed our mark, so a real face probably loses them by another route. RPBE has no dispersion term, so can put a state that dispersion binds, as it does a large adsorbed molecule, far too high. The methods' agreement is therefore also counted without it."], "members": [{"member": "F", "note": "Earlier steps left its group in a pit, and the value includes the relief of any strain there.", "r²SCAN+rVV10": 2.7, "HSE06-D3(BJ)": 2.59, "rev-vdW-DF2": 2.15, "RPBE": 1.41, "ωB97M-V": 2.34}, {"member": "Cl", "note": "Its own record lists a doubt. Earlier steps left its group in a pit, and the value includes the relief of any strain there. Its layer is crowded, and the value includes that strain or its relief. It's to the lowest product found, which is at another bond or site than the path. The path's own is +0.93 eV in r²SCAN+rVV10.", "r²SCAN+rVV10": 0.8, "HSE06-D3(BJ)": 0.93, "rev-vdW-DF2": 0.53, "RPBE": -0.84, "ωB97M-V": 0.75}], "agreement": {"margin": 0.03, "all methods but RPBE": {"on_each_member's_sign": {"agree": 2, "disagree": 0}, "on_each_pair's_order": {"agree": 1, "disagree": 0}}, "all methods": {"on_each_member's_sign": {"agree": 1, "disagree": 1}, "on_each_pair's_order": {"agree": 1, "disagree": 0}}, "HSE06-D3(BJ) against r²SCAN+rVV10": {"on_each_member's_sign": {"agree": 2, "disagree": 0}, "on_each_pair's_order": {"agree": 1, "disagree": 0}, "mean_difference": 0.01, "mean_absolute_difference_as_percent_of_the_mean_size": 6.9, "mean_absolute_difference_in_changes_between_members_as_percent_of_their_mean_size": 12.6}, "rev-vdW-DF2 against r²SCAN+rVV10": {"on_each_member's_sign": {"agree": 2, "disagree": 0}, "on_each_pair's_order": {"agree": 1, "disagree": 0}, "mean_difference": -0.41, "mean_absolute_difference_as_percent_of_the_mean_size": 23.4, "mean_absolute_difference_in_changes_between_members_as_percent_of_their_mean_size": 14.7}, "ωB97M-V against r²SCAN+rVV10": {"on_each_member's_sign": {"agree": 2, "disagree": 0}, "on_each_pair's_order": {"agree": 1, "disagree": 0}, "mean_difference": -0.205, "mean_absolute_difference_as_percent_of_the_mean_size": 11.7, "mean_absolute_difference_in_changes_between_members_as_percent_of_their_mean_size": 16.3}, "RPBE against r²SCAN+rVV10": {"on_each_member's_sign": {"agree": 1, "disagree": 1}, "on_each_pair's_order": {"agree": 1, "disagree": 0}, "mean_difference": -1.47, "mean_absolute_difference_as_percent_of_the_mean_size": 83.7, "mean_absolute_difference_in_changes_between_members_as_percent_of_their_mean_size": 18.4}}}]}